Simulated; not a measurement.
{"formula": "LaPrCr2O8", "space_group": "I-4m2", "property": "band gap", "method": {"name": "HSE06, without phonons or spin–orbit coupling", "program": "our DFT code", "known_error": "In our tests on 44 magnetic insulators of 3d metals, HSE06 missed the measured gap, mostly an edge of absorption, by 0.7 eV on average, and was usually too wide."}, "notes": ["The least direct gap is taken within one spin.", "Real 4f levels can lie within the gap, and absorb light below it.", "HSE06 can hold up moments and open a false gap in a compound that is really a metal, as many with one d electron or a mixed valence are.", "Coordinates of k are in the reciprocal axes of the conventional cell.", "The remaining notes are on the crystal's structure and ground state.", "Pr is calculated as trivalent, with its 4f electrons held in the core, so their moment and levels are left out. Its PAW file is pslibrary's, regenerated with an added f projector that was set by agreement with VASP.", "Pr's filled 4f level can really lie above the anions' bands, and narrow the gap greatly. Pr₂O₃'s measured optical gap is 3.9 eV (quoted by Boust et al., arXiv:2110.00400), while in our test HSE06 gave 5.3 with Pr's 4f shell frozen.", "r²SCAN+U can choose the wrong magnetic order, or give one to a crystal that really has none."], "values": {"band_gap_eV": 2.21, "gap_type": "between opposite spins", "valence_top_at": "zone-boundary point k = (1, 0, 0)", "conduction_bottom_at": "zone-boundary point k = (1, 0, 0)", "least_direct_gap_eV": 2.22, "least_direct_gap_at": "zone-boundary point k = (1, 0, 0)", "sizes_of_the_largest_moments_within_atomic_spheres_μB": {"Cr": 0.76}}, "structure": {"cell": {"a": 7.406, "c": 6.479}, "sites": [["La", "2a", 0, 0, 0], ["Pr", "2c", 0, 0.5, 0.25], ["Cr", "2b", 0, 0, 0.5], ["Cr", "2d", 0, 0.5, 0.75], ["O", "8i", 0.1759, 0, 0.6681], ["O", "8i", 0.3253, 0, 0.0803]], "relaxed_in": "r²SCAN+U (U = 1 eV on Cr)", "starting_structure": "a calculated one from the Alexandria database"}, "ground_state": {"method": "r²SCAN+U", "program": "our DFT code", "energy_above_hull_meV_per_atom": 2, "band_gap_eV": 0.46, "magnetic_order_without_4f_moments": "ferrimagnetic"}, "notes_on_the_results": {"notes": ["The valence top is in the spin of the positive moments, and the conduction bottom in the other.", "The remaining notes are on the crystal's structure and ground state.", "Its opposed Cr moments are equal, as in an antiferromagnet, and it counts as ferrimagnetic only because no symmetry relates their sites."]}, "run_times": {"this_property": ["Our DFT code, HSE06 single point with band energies (12 atoms, 45 k-points, bands at 4 k-points, spin-polarised): 1.7 min on 16 vCPUs (AMD EPYC)."]}}